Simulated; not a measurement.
{"formula": "GdPd2Si2", "space_group": "I4/mmm", "property": "Raman spectrum", "method": {"name": "harmonic modes at Γ, from force constants by displacements in r²SCAN", "program": "The DFT code, with our own scripts for the modes and their symmetries", "known_error": "In our tests on 8 metals, half of 23 measured Raman lines were met within 2.1%, but three were 13 to 15% off."}, "notes": ["Only a few kinds of bond are examined in naming a mode's motion, so it may also stretch others.", "The lines' areas aren't calculated.", "The magnetic order has less symmetry than the atoms, and the modes are averaged over its domains, so any splitting that it causes is left out.", "Scattering by magnons is left out.", "The k-points can move a metal's low modes far: in our tests a denser mesh raised one by half in one metal, and made a large imaginary one real in another.", "The remaining notes are on the crystal's structure and ground state.", "r²SCAN can choose the wrong magnetic order in a metal."], "caution": "Some of these results are doubtful; see the notes after them.", "structure": {"cell": {"a": 4.16, "c": 9.922}, "sites": [["Gd", "2a", 0, 0, 0], ["Pd", "4d", 0, 0.5, 0.25], ["Si", "4e", 0, 0, 0.3822]], "relaxed_in": "r²SCAN", "starting_structure": "a calculated one from the Materials Project"}, "values": {"lines_allowed_by_symmetry": 4, "strongest_line_cm-1": null, "strongest_line_percent_of_area": null, "strongest_line_efficiency_1e-9_per_cm_per_sr": null, "total_efficiency_1e-9_per_cm_per_sr": null, "lines": [{"frequency_cm-1": 109, "symmetry": "B1g", "kinetic_energy_and_motion": "Pd 100%"}, {"frequency_cm-1": 131, "symmetry": "Eg", "kinetic_energy_and_motion": "Pd 89%"}, {"frequency_cm-1": 299, "symmetry": "Eg", "kinetic_energy_and_motion": "Si 89%; stretches Pd–Si"}, {"frequency_cm-1": 430, "symmetry": "A1g", "kinetic_energy_and_motion": "Si 100%; stretches Si–Si and Pd–Si"}], "optical_modes_by_where_symmetry_allows_them": {"Raman": "A1g + B1g + 2Eg", "infrared": "2A2u + 2Eu"}}, "ground_state": {"method": "r²SCAN", "program": "dft", "energy_above_hull_meV_per_atom": 0, "magnetic_order": "antiferromagnetic"}, "notes_on_the_results": {"notes": ["In r²SCAN the crystal has no gap, so any laser would be in resonance.", "A separate calculation of its harmonic spectrum, by frozen waves, found no imaginary mode at its own wavevectors.", "The remaining notes are on the crystal's structure and ground state.", "Learned potentials relaxed some other structures of this formula and put them higher, and DFT didn't calculate them, so one may still be lower."]}, "run_times": {"this_property": ["r²SCAN finite-difference Γ-point phonons with their ground state (10 atoms, 576 k-points, spin-polarised): 41 min on 16 vCPUs (Intel Xeon)."]}}